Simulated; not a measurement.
{"formula": "SnP2O6F2", "space_group": "P-3", "property": "lattice thermal conductivity", "of": {"temperature_K": 600}, "method": {"name": "the phonons' Boltzmann equation with three-phonon, four-phonon and isotope scattering, and wave-like tunnelling between branches, on forces from r²SCAN+rVV10", "program": "The DFT code, phono3py 4.13 and FourPhonon 1.3, with our own scripts for the force constants", "known_error": "In our test of r²SCAN+rVV10 near 300 K on 14 crystals of layers or chains, and none of molecules, it was typically a factor of 1.4 from the measured value, and mostly too high."}, "notes": ["The crystal is taken as perfectly ordered, and any mixing of its elements on one kind of site, as in a solid solution, would usually lower the conductivity, and greatly if their masses differ widely.", "The conductivity is a mean over directions, for the perfect lattice as it is at 0 K, whether or not that survives to this temperature.", "The force constants were fitted to the forces in 128 randomly displaced supercells, with Born charges found by perturbation theory with r²SCAN.", "The strongest bonds set the cubic forces' share, which says little of a loosely held atom.", "The carriers' medians are weighted by the heat that each mode carries, and that of the free path needn't be the product of the other two. These medians follow whichever modes still carry the heat, so more scattering can raise them.", "Branches are counted from the lowest at each wavevector.", "The phonons' mesh has 847 wavevectors, and a listed mode's share of the heat is that of all its equivalent wavevectors together. The modes nearest Γ also stand for the longer waves that the mesh misses, so their shares, and those of the lowest frequencies, depend on the mesh. The four-phonon rates are sampled at random, so the lifetime and share of a mode that is scattered mostly that way can be far off.", "Tunnelling between branches is in the conductivity, and is left out of the shares of the heat and of the medians.", "Wavevectors q are in the reciprocal axes of the conventional cell.", "The values leave out spin–orbit coupling.", "The remaining notes are on the crystal's structure and ground state.", "The gap in r²SCAN+rVV10 is typically 20 to 30% too narrow, by our tests."], "caution": "Some of these results are doubtful; see the notes after them.", "structure": {"cell": {"a": 5.005, "c": 6.66}, "sites": [["Sn", "1a", 0, 0, 0], ["P", "2d", "1/3", "2/3", 0.2386], ["O", "6g", 0.0645, 0.356, 0.1785], ["F", "2d", "1/3", "2/3", 0.4699]], "relaxed_in": "r²SCAN+rVV10", "starting_structure": "a calculated one from the Open Quantum Materials Database"}, "values": {"conductivity_W_per_m_K": 2.4, "conductivity_by_axis_W_per_m_K": {"a": 3.2, "b": 3.2, "c": null}, "isotopically_pure_conductivity_W_per_m_K": 2.4, "conductivity_in_100_nm_grains_W_per_m_K": 2.0, "frequency_below_which_heat_is_carried_in_100_nm_grains_cm-1": {"50%": 64, "90%": 220}, "percent_of_heat_by_the_lowest_three_branches_in_100_nm_grains": 84, "lattice_thermal_diffusivity_mm2_per_s": 0.89, "isochoric_heat_capacity_MJ_per_m3_K": 2.7, "heat_carriers": {"median_free_path_nm": 16, "median_speed_km_per_s": 3.1, "median_lifetime_ps": 4.5, "percent_of_heat_capacity_that_carries_half_the_heat": 0.73}, "frequency_below_which_heat_is_carried_cm-1": {"50%": 52, "90%": 174}, "percent_of_heat_by_frequency_cm-1": {"0 to 50": 49, "50 to 100": 31, "100 to 150": 9, "150 to 200": 3, "200 to 250": 2, "250 to 300": 1, "300 to 350": 1, "350 to 400": 1, "over 400": 4}, "percent_of_heat_by_branch": {"1": 11, "2": 43, "3": 34, "4": 1, "5": 0, "6": 0, "7 to 33": 11}, "modes_that_carry_the_most_heat": [{"branch": 3, "at": "q = (1/11, 0, 0)", "equivalent_wavevectors": 6, "frequency_cm-1": 36, "speed_km_per_s": 5.1, "lifetime_ps": 17, "percent_of_heat": 8.1}, {"branch": 2, "at": "q = (1/11, 0, 0)", "equivalent_wavevectors": 6, "frequency_cm-1": 25, "speed_km_per_s": 3.5, "lifetime_ps": 32, "percent_of_heat": 7.2}, {"branch": 3, "at": "q = (1/11, 0, 1/7)", "equivalent_wavevectors": 6, "frequency_cm-1": 38, "speed_km_per_s": 4.3, "lifetime_ps": 12, "percent_of_heat": 3.5}, {"branch": 2, "at": "q = (0, 1/11, 1/7)", "equivalent_wavevectors": 6, "frequency_cm-1": 26, "speed_km_per_s": 2.9, "lifetime_ps": 21, "percent_of_heat": 2.9}, {"branch": 3, "at": "q = (0, 1/11, 1/7)", "equivalent_wavevectors": 6, "frequency_cm-1": 43, "speed_km_per_s": 4.5, "lifetime_ps": 7.1, "percent_of_heat": 2.4}, {"branch": 2, "at": "q = (1/11, 1/11, 0)", "equivalent_wavevectors": 6, "frequency_cm-1": 45, "speed_km_per_s": 3.7, "lifetime_ps": 11, "percent_of_heat": 2.0}, {"branch": 2, "at": "q = (1/11, 1/11, 1/7)", "equivalent_wavevectors": 6, "frequency_cm-1": 45, "speed_km_per_s": 3.5, "lifetime_ps": 11, "percent_of_heat": 1.8}, {"branch": 2, "at": "q = (1/11, 0, 1/7)", "equivalent_wavevectors": 6, "frequency_cm-1": 32, "speed_km_per_s": 3.4, "lifetime_ps": 9.2, "percent_of_heat": 1.7}], "heat_capacity_weighted_anharmonic_linewidth_percent_of_frequency": 5.4, "that_linewidth_without_four_phonon_scattering_percent": 2.7, "cubic_forces_at_classical_thermal_displacements_percent_of_harmonic": 18, "four_phonon_percent_of_heat_carrying_phonons_scattering": 24, "tunnelling_percent_of_conductivity": 16}, "ground_state": {"method": "r²SCAN+rVV10", "program": "dft", "energy_above_hull_meV_per_atom": 0, "magnetic_order": "none"}, "notes_on_the_results": {"notes": ["The lowest value by direction isn't settled, since much of it is tunnelling between modes, which this method overestimates across weakly bound layers or chains. So only the highest counts as a value.", "The conductivity would be 40% higher without four-phonon scattering, and 3% lower in the relaxation-time approximation.", "Our own correction for the longest sound waves, which phono3py's mesh samples poorly, gives 11% of the conductivity.", "The grains' walls are taken to scatter every phonon. The conductivity in grains includes 0.39 W/(m K) of tunnelling, which was calculated again with the walls' scattering added to the modes' widths.", "Tunnelling isn't calculated again for the mean values without four-phonon scattering and with one isotope of each element, but is held at 0.39 W/(m K).", "By the fitted force constants, the lowest optical mode at Γ is 117 cm⁻¹, with 65% of its kinetic energy on O, 23% on F and 12% on P; and the lowest mode of the waves that double the cell, at A, is 37 cm⁻¹, moving the atoms mostly perpendicular to c, with 39% of its kinetic energy on Sn, 34% on O and 20% on P. Under 40 cm⁻¹ the fit can be off by tens of cm⁻¹, and can hide a weak instability. A mode can be low because its atoms are heavy, so these shares needn't show which atom is held most loosely.", "At 600 K its phonons are strongly damped. Heat then also shifts their frequencies, which is left out, and can change the value by a third or more.", "A separate calculation of its harmonic spectrum, by frozen waves, found no imaginary mode at its own wavevectors.", "The remaining notes are on the crystal's structure and ground state.", "The crystal's relaxation moved far from the starting structure."]}, "run_times": {"this_property": ["Drawing of randomly displaced supercells: 1 s on 4 vCPUs (Intel Xeon).", "r²SCAN+rVV10 single point, 54 runs: from 8 s (33 atoms, 6 k-points) to 18 s (44 atoms, 6 k-points) on 4 vCPUs, summing to 12 min.", "r²SCAN+rVV10 single point, 78 runs: from 7 s (44 atoms, 2×2×2 k-mesh) to 13 s (55 atoms, 2×2×2 k-mesh) on 16 vCPUs (AMD EPYC), summing to 12 min.", "r²SCAN DFPT permittivity and Born charges with their ground state (11 atoms, 81 k-points, further k-points of its own for the field's response): 7 s on 16 vCPUs (AMD EPYC).", "phono3py and FourPhonon, phonon Boltzmann transport with three-phonon scattering and randomly sampled four-phonon processes, after a fit of force constants to given forces (11 atoms, 847 three-phonon q-points): 4.3 min on 16 vCPUs (AMD EPYC).", "Together these used 5.2 vCPU-hours."]}}